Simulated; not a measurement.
{"formula": "BaCa(CO3)2", "space_group": "P321", "property": "lattice thermal conductivity", "of": {"temperature_K": 300}, "method": {"name": "the phonons' Boltzmann equation with three-phonon, four-phonon and isotope scattering, and wave-like tunnelling between branches, on forces from r²SCAN", "program": "The DFT code, and phono3py 4.13, with our own scripts for the force constants, the four-phonon rates and the isotopes' scattering", "known_error": "In our test of r²SCAN near 300 K on 44 crystals that are bonded in three dimensions, it lay typically 13% above single crystals' measured values and 50% above polycrystals', and one in ten was off by a factor of 2. Our first tests had four-phonon rates from the quartic constants alone. With this record's method, on r²SCAN's or r²SCAN+rVV10's forces from the DFT code, 68 crystals' conductivities near 300 K lay a median of 12% above their measured values, and missed them by a factor of 1.3 on average. Most of those have no molecular ion."}, "notes": ["The conductivity is a mean over directions, for the perfect lattice as it is at 0 K, whether or not that survives to this temperature.", "The force constants were fitted to the forces in 48 randomly displaced supercells, with Born charges found by perturbation theory with r²SCAN.", "The strongest bonds set the cubic forces' share, which says little of a loosely held atom.", "The carriers' medians are weighted by the heat that each mode carries, and that of the free path needn't be the product of the other two. These medians follow whichever modes still carry the heat, so more scattering can raise them.", "Branches are counted from the lowest at each wavevector.", "The phonons' mesh has 175 wavevectors, and a listed mode's share of the heat is that of all its equivalent wavevectors together. The modes nearest Γ also stand for the longer waves that the mesh misses, so their shares, and those of the lowest frequencies, depend on the mesh.", "Tunnelling between branches is in the conductivity, and is left out of the shares of the heat and of the medians.", "The grains' walls are taken to scatter every phonon.", "An element's sites are numbered in the order in which the structure lists them.", "Wavevectors q are in the reciprocal axes of the conventional cell.", "The remaining notes are on the crystal's structure and ground state.", "The gap in r²SCAN is typically 20 to 30% too narrow, by our tests."], "values": {"conductivity_W_per_m_K": 1.6, "conductivity_by_axis_W_per_m_K": {"a": 1.6, "b": 1.6, "c": 1.7}, "isotopically_pure_conductivity_W_per_m_K": 1.6, "conductivity_in_100_nm_grains_W_per_m_K": 1.4, "frequency_below_which_heat_is_carried_in_100_nm_grains_cm-1": {"50%": 52, "90%": 167}, "percent_of_heat_by_the_lowest_three_branches_in_100_nm_grains": 70, "lattice_thermal_diffusivity_mm2_per_s": 0.8, "isochoric_heat_capacity_MJ_per_m3_K": 2.02, "heat_carriers": {"median_free_path_nm": null, "median_speed_km_per_s": 2.6, "median_lifetime_ps": null, "percent_of_heat_capacity_that_carries_half_the_heat": null}, "frequency_below_which_heat_is_carried_cm-1": {"50%": 49, "90%": 143}, "percent_of_heat_by_frequency_cm-1": {"0 to 25": 6, "25 to 50": 48, "50 to 75": 22, "75 to 100": 9, "100 to 125": 3, "125 to 150": 3, "150 to 175": 2, "175 to 200": 2, "200 to 225": 1, "over 225": 4}, "percent_of_heat_by_branch": {"1": 19, "2": 29, "3": 27, "4": 2, "5": 1, "6": 2, "7 to 90": 19}, "modes_that_carry_the_most_heat": [{"branch": 3, "at": "q = (0, 0, 1/7)", "equivalent_wavevectors": 2, "frequency_cm-1": 36, "speed_km_per_s": 4.6, "lifetime_ps": null, "percent_of_heat": null}, {"branch": 3, "at": "q = (1/5, 0, 0)", "equivalent_wavevectors": 6, "frequency_cm-1": 50, "speed_km_per_s": 5.0, "lifetime_ps": null, "percent_of_heat": null}, {"branch": 2, "at": "q = (1/5, 0, 0)", "equivalent_wavevectors": 6, "frequency_cm-1": 26, "speed_km_per_s": 2.9, "lifetime_ps": null, "percent_of_heat": null}, {"branch": 2, "at": "q = (0, 1/5, 1/7)", "equivalent_wavevectors": 6, "frequency_cm-1": 33, "speed_km_per_s": 2.7, "lifetime_ps": null, "percent_of_heat": null}, {"branch": 3, "at": "q = (0, 1/5, 1/7)", "equivalent_wavevectors": 6, "frequency_cm-1": 59, "speed_km_per_s": 4.6, "lifetime_ps": null, "percent_of_heat": null}, {"branch": 2, "at": "q = (1/5, 0, 1/7)", "equivalent_wavevectors": 6, "frequency_cm-1": 34, "speed_km_per_s": 2.7, "lifetime_ps": null, "percent_of_heat": null}, {"branch": 1, "at": "q = (1/5, 0, 0)", "equivalent_wavevectors": 6, "frequency_cm-1": 22, "speed_km_per_s": 2.5, "lifetime_ps": null, "percent_of_heat": null}, {"branch": 1, "at": "q = (1/5, 0, 1/7)", "equivalent_wavevectors": 6, "frequency_cm-1": 33, "speed_km_per_s": 2.7, "lifetime_ps": null, "percent_of_heat": null}], "heat_capacity_weighted_anharmonic_linewidth_percent_of_frequency": 3.4, "cubic_forces_at_classical_thermal_displacements_percent_of_harmonic": 13, "four_phonon_percent_of_heat_carrying_phonons_scattering": 11, "tunnelling_percent_of_conductivity": 24}, "structure": {"cell": {"a": 8.69, "c": 6.125}, "sites": [["Ba", "3e", 0.3122, 0, 0], ["Ca", "3f", 0.6387, 0, 0.5], ["C", "2c", 0, 0, 0.2656], ["C", "2d", "1/3", "2/3", 0.1833], ["C", "2d", "1/3", "2/3", 0.6439], ["O", "6g", 0.0051, 0.8547, 0.2593], ["O", "6g", 0.1791, 0.6539, 0.1807], ["O", "6g", 0.1902, 0.5139, 0.6401]], "relaxed_in": "r²SCAN", "starting_structure": "a measured one from the Crystallography Open Database"}, "ground_state": {"method": "r²SCAN", "program": "dft", "energy_above_hull_meV_per_atom": 0, "magnetic_order": "none"}, "notes_on_the_results": {"notes": ["The isotopes' scattering is by Tamura's formula, with each atom's density of modes from our own sum over 11,111 wavevectors, in place of phono3py's widths.", "The four-phonon rates are our own sum of the golden rule. Beside the quartic constants, their amplitude has the cubic ones in second order, which cancel much of the quartic term where stiff bonds swing.", "Resonances, which the three-phonon rates already count, are subtracted from the four-phonon ones, and a rate that then falls below zero is set to zero.", "In a piezoelectric crystal single modes' lifetimes are sensitive to the dynamical quadrupoles, which are left out. So the listed modes have no lifetimes or shares of the heat, and only the speed is given for the carriers.", "The conductivity would be 10% higher without four-phonon scattering, and unchanged in the relaxation-time approximation.", "Our own correction for the longest sound waves, which phono3py's mesh samples poorly, gives 15% of the conductivity.", "Tunnelling isn't calculated again for the mean values without four-phonon scattering, with one isotope of each element and in grains, but is held at 0.40 W/(m K).", "By the fitted force constants, the lowest optical mode at Γ is 75 cm⁻¹, moving the atoms mostly along c, with 65% of its kinetic energy on Ba and 31% on O (28% on O1); and the lowest mode of the waves that double the cell, at M, is 48 cm⁻¹, moving the atoms mostly along c, with 47% of its kinetic energy on Ba, 38% on O (21% on O1) and 11% on Ca.", "A separate calculation of its harmonic spectrum, by frozen waves, found no imaginary mode at its own wavevectors."]}, "run_times": {"this_property": ["Drawing of randomly displaced supercells: 3 s on 4 vCPUs (AMD EPYC).", "r²SCAN single point, 52 runs: from 10 s (90 atoms, 4 k-points) to 49 s (150 atoms, 2×2×2 k-mesh) on 16 vCPUs, summing to 17 min.", "r²SCAN DFPT permittivity and Born charges with their ground state (30 atoms, 36 k-points, further k-points of its own for the field's response): 24 s on 16 vCPUs (AMD EPYC).", "phono3py and our own script, phonon Boltzmann transport with three-phonon scattering and randomly sampled four-phonon processes, after a fit of force constants to given forces (30 atoms, 175 three-phonon q-points): 15 min on 16 vCPUs (AMD EPYC).", "Together these used 8.5 vCPU-hours."]}}